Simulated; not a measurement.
{"formula": "PrPdSn", "space_group": "P-62m", "property": "surface energy and work function", "of": {"face": "(0 0 0 1)", "terminations": ["Pd2Sn3, with Pr3Pd at 2.08 Å beneath it as cut", "Pr3Pd, with Pd2Sn3 at 2.08 Å beneath it as cut"]}, "method": {"name": "r²SCAN on a slab", "program": "our DFT code", "known_error": "In our r²SCAN tests, work functions were 0.2 eV too low on average and up to 0.7 (37 faces of 16 crystals), and five elements' mean surface energies within 21% of measurement; compounds' are untested."}, "notes": ["The surface stress is rough: in our test on one face of a metal, it went from 0.8 to 1.9 N/m with the mesh and the thickness.", "The cut breaks 17.7 Pr–Sn (3.32 to 3.45 Å), 11.8 Pr–Pd (3.11 Å) and 5.9 Pd–Sn (2.82 Å) bonds per nm², for the two new faces together.", "The slab's two sides differ, so its energy and stress are their means, and any pair of numbers is in the order of the terminations.", "The slab is bare and stoichiometric. A learned potential (PET-OMat) chose its cut and starting positions, from which r²SCAN relaxed it, with its middle held. A reconstruction may have been missed, and no other thickness was tried.", "The values leave out spin–orbit coupling.", "The remaining notes are on the crystal's structure and ground state.", "Pr is calculated as trivalent, with its 4f electrons held in the core, so their moment and levels are left out. Its PAW file is pslibrary's, regenerated with an added f projector that was set by agreement with VASP.", "The ground state's values with spin–orbit coupling are our DFT code's without it, plus the changes that VASP finds in r²SCAN, since our DFT code can't add it with our PAW files that hold 4f electrons in the core."], "values": {"mean_surface_energy_J_per_m2": 1.37, "work_function_eV": [4.61, 3.04], "mean_tensile_surface_stress_averaged_over_directions_N_per_m": 1.1, "outer_atoms_move_out_from_slab_middle_A": [{"Pd": -0.17, "Sn": 0.07}, {"Pr": -0.09, "Pd": -0.17}]}, "structure": {"cell": {"a": 7.653, "c": 4.16}, "sites": [["Pr", "3f", 0.4125, 0, 0], ["Pd", "1a", 0, 0, 0], ["Pd", "2d", "1/3", "2/3", 0.5], ["Sn", "3g", 0.7507, 0, 0.5]], "relaxed_in": "r²SCAN", "starting_structure": "a calculated one from the Materials Project", "slab": {"atoms": 27, "thickness_A": 12.5, "surface_cell": {"a": 7.65, "b": 7.65, "gamma": 120.0}}}, "ground_state": {"method": "r²SCAN", "program": "our DFT code", "energy_above_hull_meV_per_atom": 0, "magnetic_order_without_4f_moments": "none"}, "run_times": {"this_property": ["The learned potential PET-OMat, first guess at the structure, which DFT may not use (9 atoms): 8 s on 4 vCPUs (Intel Xeon).", "The learned potential PET-OMat, screening and relaxations of candidate slabs, 3 runs (at most 112 atoms): from 24 s (1 face) to 2.8 min (10 faces) on 16 vCPUs, summing to 3.7 min.", "Our DFT code, r²SCAN relaxation in a fixed cell, 4 runs (cell with vacuum): from 28 s (27 atoms, 25 k-points, 5 steps) to 1.7 min (36 atoms, 25 k-points, 6 steps) on 16 vCPUs (AMD EPYC), summing to 4.0 min.", "Our DFT code, r²SCAN single point, 5 runs: from 30 s (27 atoms, 64 k-points, cell with vacuum) to 84 s (36 atoms, 49 k-points, cell with vacuum) on 16 vCPUs (AMD EPYC), summing to 4.6 min.", "Our DFT code, r²SCAN single point, 3 runs (9 atoms): from 35 s (1,024 k-points) to 2.0 min (1,176 k-points) on 4 vCPUs (AMD EPYC), summing to 4.4 min.", "Together these used 3.6 vCPU-hours.", "These runs were for 4 cuts of its faces together."]}}